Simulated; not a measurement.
{"formula": "BiAlSe3", "space_group": "Ama2", "property": "large polarons", "method": {"name": "r²SCAN+rVV10, by Fröhlich's model and Feynman's solution of it, from the band masses, the Born charges and the vibrations at Γ, with the response to a field in r²SCAN", "program": "dft", "known_error": "In our tests on six simple semiconductors and halides, the electrons' coupling lay within 20% of the value that follows from measurements in five (listed by Devreese, arXiv:cond-mat/0004497) and was half of it in CuCl (whose measured phonon we took from memory), and holes, edges of d or f bands and compounds of Pb, Bi or Po weren't tested."}, "notes": ["Spin–orbit coupling is left out. Where an edge is made of the levels of Bi or Se, other than s levels, it can change that carrier's mass severalfold, and the other values change with the mass.", "Masses are in electron masses, at the polar phonons' energy from each band edge, and α is the Fröhlich coupling. The model leaves out short-range forces, which can trap a carrier whatever its α.", "Here k is in the reciprocal vectors of the cell that is given.", "The remaining notes are on the crystal's structure and ground state.", "Without spin–orbit coupling, the gap in r²SCAN+rVV10 of a compound of Pb, Bi or Po can be far wider than the real one, as it is in PbTe and Bi₂Te₃.", "With spin–orbit coupling a gap in r²SCAN+rVV10 is usually too narrow, so it needn't be nearer the real one than the gap without."], "caution": "Some of these results are doubtful; see the notes after them.", "values": {"electron_frohlich_coupling": null, "electron_polaron_binding_meV": null, "electron_polaron_mass_m_e": null, "hole_frohlich_coupling": 1.65, "hole_polaron_binding_meV": 37, "hole_polaron_mass_m_e": 1.3, "mean_longitudinal_polar_phonon_meV": 22}, "structure": {"cell": {"a": 4.016, "b": 22.27, "c": 6.526}, "sites": [["Bi", "4b", 0.25, 0.1628, 0], ["Al", "4b", 0.25, 0.3827, 0.0562], ["Se", "4b", 0.25, 0.0699, 0.7061], ["Se", "4b", 0.25, 0.286, 0.2143], ["Se", "4b", 0.25, 0.4079, 0.7059]], "relaxed_in": "r²SCAN+rVV10", "starting_structure": "a calculated one from the Alexandria database"}, "ground_state": {"method": "r²SCAN+rVV10", "program": "dft", "energy_above_hull_meV_per_atom": 32, "magnetic_order": "none"}, "notes_on_the_results": {"notes": ["ε∞ is 7.56 and ε₀ is 15.3, and 1/ε∞ − 1/ε₀, as a mean over directions, is 0.0635. The longitudinal polar modes that screen most lie between 10 and 50 meV. One mean stands for them only roughly.", "Electrons, at the zone-boundary point k = (0, 1, 0): the conductivity mass is 0.35, and α uses ⟨√m⟩² = 0.41. Summed over the polar modes, α is 1.05, and with a mean phonon of 22 meV the length √(ħ/2mω) is 20.6 Å. The polaron is bound by 23.5 meV, and its mass is 0.44. With the band's anisotropy, the coupling is taken to add to the polaron's mass as α = 1.21 would in a round band. By direction and band, the masses run from about 0.20 to 1.2 or more, so one mass stands for them only roughly. None of these numbers for the electrons counts as a value, since in r²SCAN+rVV10 another valley at a point near k = (0.29, 0, 0.32), or a flat stretch of the band, lies within 0.05 eV of their edge, and the model leaves that out.", "Holes, at a point near k = (0.18, 0, 0): the conductivity mass is 0.91, and α uses ⟨√m⟩² = 1.0. Summed over the polar modes, α is 1.65, and with a mean phonon of 22 meV the length √(ħ/2mω) is 12.9 Å. The polaron is bound by 37.1 meV, and its mass is 1.3. With the band's anisotropy, the coupling is taken to add to the polaron's mass as α = 1.99 would in a round band. By direction and band, the masses run from about 0.47 to 2.3 or more, so one mass stands for them only roughly.", "The lowest vibration at Γ, at 15 cm⁻¹, is too near zero to tell whether the crystal would distort.", "In this method a strain lowers the structure's energy, so it is mechanically unstable, and these values are for it undistorted."]}, "run_times": {"this_property": ["r²SCAN+rVV10 finite-difference Γ-point phonons with their ground state (10 atoms, 60 k-points): 7.7 min on 4 vCPUs (Intel Xeon Platinum 8488C).", "r²SCAN DFPT permittivity and Born charges with their ground state (10 atoms, 60 k-points, further k-points of its own for the field's response): 22 s on 16 vCPUs (AMD EPYC).", "r²SCAN+rVV10 single point with band energies, 2 runs (10 atoms, 36 k-points): 9 s (bands at 56 k-points) and 21 s (bands at 99 k-points) on 16 vCPUs (Intel Xeon).", "r²SCAN+rVV10 single point with band energies, 2 runs (10 atoms, 36 k-points): 14 s (bands at 1 k-point) and 20 s (bands at 11 k-points) on 4 vCPUs (Intel Xeon).", "Together these used 47 vCPU-minutes."]}}